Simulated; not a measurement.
{"formula": "NbCrB2", "space_group": "Amm2", "property": "magnetic ground state among collinear orders", "method": {"name": "r²SCAN", "program": "dft", "known_error": "On metals of V to Ni other than oxides and halides in our tests, it told rightly whether a magnet has a net moment or is an antiferromagnet in 82 of 96, made strong magnets' net moments 14% too large on average, and gave moments to 13 of 22 that have no magnetic order. Its competing phases and elements may have used any of our builds. Put on one zero, their energies agreed within 0.13 meV per atom in nine of ten, but about one magnetic run in fifty ended in another state."}, "notes": ["The moments are spins alone, and a site's is that within a sphere whose radius is about 0.4 of its atom's shortest bond.", "r²SCAN puts the magnetic metals Cr, Fe and Co too low in energy beside many of their compounds, so one that has been made can seem unstable, most of all where that element is among its competing phases.", "Plain r²SCAN's moments in the antiferromagnetic metals that we tested were about right where the measured ones are large, but 1 to 2 μB too high where those are about 2 μB or less. Plain r²SCAN also gives moments, small or large, to many metals that have no magnetic order."], "caution": "Some of these results are doubtful; see the notes after them.", "values": {"magnetic_order": "antiferromagnetic", "kind_of_order_is_decided_in_this_method": false, "net_moment_μB_per_formula_unit": 0.0, "site_moments_μB": {"Cr": [0.24, -0.24]}}, "structure": {"cell": {"a": 3.032, "b": 3.127, "c": 8.344}, "sites": [["Nb", "2a", 0, 0, 0], ["Cr", "2b", 0.5, 0, 0.2909], ["B", "2a", 0, 0, 0.7141], ["B", "2b", 0.5, 0, 0.5988]], "relaxed_in": "r²SCAN", "starting_structure": "a guess, made by putting other elements into another crystal's structure, and relaxing or resizing it with learned potentials"}, "ground_state": {"method": "r²SCAN", "program": "dft", "energy_above_hull_meV_per_atom": 97}, "notes_on_the_results": {"notes": ["The magnetic order is undecided, since the lowest states are too close to rank with confidence. The values are for one of them. Spins are parallel out to 3.03 Å, and opposed in all of the Cr–Cr pairs at 3.13 Å and in all at 4.36 Å. The spins form alternating (011) layers, 2.9 Å apart. DFT often gives a metal weak moments that the real one lacks, so this one's may not be real.", "This is the lowest state found from 13 collinear starts. With the full k-points, and relaxed only where that promised a gain, this state lies 0.4 meV per Cr below the state without moments. Relaxing this order promised next to no gain, so its structure is the one to which the parallel start relaxed."]}}